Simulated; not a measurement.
{"formula": "VCoGe", "space_group": "F-43m", "property": "dielectric response", "method": {"name": "r²SCAN perturbation theory, at 0 K", "program": "dft", "known_error": "In our tests against measurements, in r²SCAN, electronic permittivities over 5, in transition metals' compounds, were typically 16% too high (12 crystals), and static ones over 40 were from 6 to 130% too high, the largest worst (8, mostly measured at room temperature)."}, "notes": ["In our tests on crystals that have gaps under 1.5 eV and no Pb or Bi, the electronic permittivity was up to 40% off.", "The indices and the reflectance, at normal incidence, hold well below the gap and above the vibrations, and the polarisability is by Clausius and Mossotti's relation.", "The listed frequencies are harmonic, at Γ and transverse, with each degenerate set given once. Stability away from Γ wasn't calculated.", "The static permittivity is for a cell that keeps its shape, so it leaves out any part from a piezoelectric strain.", "The remaining notes are on the crystal's structure and ground state.", "In an intermetallic compound, boride, carbide or silicide of a transition metal, the gap in r²SCAN can be too wide as well as too narrow."], "caution": "Some of these results are doubtful; see the notes after them.", "structure": {"cell": {"a": 5.469}, "sites": [["V", "4a", 0, 0, 0], ["Co", "4c", 0.25, 0.25, 0.25], ["Ge", "4b", 0.5, 0.5, 0.5]], "relaxed_in": "r²SCAN", "starting_structure": "a calculated one from the Open Quantum Materials Database"}, "values": {"static_permittivity": 40.1, "electronic_permittivity": 24.9, "ionic_permittivity": 15.1, "refractive_index": 4.99, "principal_refractive_indices": [4.994, 4.994, 4.994], "birefringence": 0.0, "reflectance_below_the_gap": 0.444, "electronic_polarisability_Å3_per_formula_unit": 8.67, "static_permittivity_tensor": [[40.1, 0, 0], [0, 40.1, 0], [0, 0, 40.1]], "electronic_permittivity_tensor": [[24.9, 0, 0], [0, 24.9, 0], [0, 0, 24.9]], "born_charges_e": [{"site": "V", "mean": 4.58}, {"site": "Co", "mean": -6.24}, {"site": "Ge", "mean": 1.66}], "infrared_active_frequencies_cm-1": [257, 300], "permittivity_that_each_adds": [0.92, 14.2], "other_optical_frequencies_cm-1": [], "highest_polar_longitudinal_frequency_cm-1": 378}, "ground_state": {"method": "r²SCAN", "program": "dft", "energy_above_hull_meV_per_atom": 0, "magnetic_order": "none"}, "notes_on_the_results": {"notes": ["The k-mesh may be coarse for the vibrations. It wasn't refined further, since a small error in their forces would change the static permittivity by under 4%.", "Of the 15.1 that the ions add to the mean permittivity, 14.2 comes from the vibration at 300 cm⁻¹ (kinetic energy 66% Co, 22% V and 12% Ge). The lowest vibration that adds 0.1 or more is at 257 cm⁻¹ (50% V and 49% Ge), and adds 0.92. The polar vibrations' mean frequency, weighted by what each adds and taken over inverse squares, is 296 cm⁻¹.", "The lowest optical vibration's kinetic energy is 50% V and 49% Ge, and the highest one's 66% Co, 22% V and 12% Ge."]}, "run_times": {"this_property": ["r²SCAN DFPT Γ-point phonons, permittivity and Born charges with their ground state (3 atoms, 7×7×7 k-mesh, further k-points of its own for the field's response): 19 s on 4 vCPUs (Intel Xeon)."]}}